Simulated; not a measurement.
{"formula": "Sr3Mg2Cu2Sb4", "space_group": "P-3m1", "property": "Seebeck coefficient against doping and temperature", "of": {"carriers": "electrons"}, "method": {"name": "Boltzmann equation at a constant relaxation time, on HSE06's bands with spin–orbit coupling, as our own script fitted them to its levels and r²SCAN's", "program": "The DFT code and BoltzTraP2 26.3.1", "known_error": "In our tests on 16 doped crystals with gaps under 1 eV in r²SCAN, it missed 66 measured coefficients by 20 μV/K in the median, and nine in ten by under 70. Our checks add no k-points between the lines that a note describes, so a value can occasionally be off by several times what they show, above all where many bands cross near an edge, as in a supercell."}, "notes": ["Each mass is that of one parabolic band with as many electrons and the same conductivity or Seebeck coefficient. Those are of the electrons alone, and count the undoped crystal's own among them.", "The values without an axis are for grains of all orientations side by side.", "While one sign of carrier conducts, the coefficient depends on how the relaxation time changes with energy, and not on its length. The second set of values has scattering in proportion to the density of states, which in doped crystals missed measurements by more, nearly always falling short, and sometimes had the wrong sign.", "Doping only moves the Fermi level in the static crystal's bands, which is crude at 10²¹ per cm³. Phonon drag and polarons are left out, and whether the crystal can be so doped or so heated isn't calculated.", "The remaining notes are on the crystal's structure and ground state.", "With spin–orbit coupling a gap in r²SCAN+rVV10 is usually too narrow, so it needn't be nearer the real one than the gap without."], "caution": "Some of these results are doubtful; see the notes after them.", "structure": {"cell": {"a": 4.58, "c": 16.632}, "sites": [["Sr", "1a", 0, 0, 0], ["Sr", "2c", 0, 0, 0.2612], ["Mg", "2d", "1/3", "2/3", 0.4408], ["Cu", "2d", "1/3", "2/3", 0.8687], ["Sb", "2d", "1/3", "2/3", 0.1305], ["Sb", "2d", "1/3", "2/3", 0.6158]], "relaxed_in": "r²SCAN+rVV10", "starting_structure": "a calculated one from the Alexandria database"}, "values": {"net_doping_per_cm3": [1e+18, 1e+19, 1e+20, 1e+21], "seebeck_coefficient_microvolt_per_K": {"300 K": [-509, -312, -135, -52], "600 K": [-585, -415, -228, -95], "900 K": [-64, -441, -290, -131]}, "seebeck_coefficient_with_scattering_by_density_of_states_microvolt_per_K": {"300 K": [-456, -260, -88, -12], "600 K": [-317, -345, -159, -33], "900 K": [334, -95, -208, -63]}, "seebeck_coefficient_by_axis_microvolt_per_K": {"a": {"300 K": [-511, -314, -136, -51], "600 K": [-584, -414, -226, -96], "900 K": [-53, -438, -289, -131]}, "c": {"300 K": [-478, -281, -114, null], "600 K": [-613, -430, -254, null], "900 K": [-358, null, null, null]}}, "conductivity_over_relaxation_time_1e18_per_ohm_m_s": {"300 K": [0.075, 0.74, 6.6, 45], "600 K": [0.061, 0.59, 5.6, 42], "900 K": [0.2, 0.53, 4.8, 39]}, "conductivity_over_relaxation_time_by_axis_1e18_per_ohm_m_s": {"a": {"300 K": [0.11, 1.0, 9.4, 62], "600 K": [0.087, 0.84, 7.9, 59], "900 K": [0.29, 0.74, 6.8, 55]}, "c": {"300 K": [0.013, 0.12, 0.88, null], "600 K": [0.0096, 0.093, 0.87, null], "900 K": [0.023, null, null, null]}}, "undoped_seebeck_coefficient_microvolt_per_K": {"300 K": 326, "600 K": 151, "900 K": 90}, "undoped_seebeck_coefficient_with_scattering_by_density_of_states_microvolt_per_K": {"300 K": 958, "600 K": 496, "900 K": 338}, "undoped_seebeck_coefficient_by_axis_microvolt_per_K": {"a": {"300 K": 338, "600 K": 161, "900 K": 100}, "c": {"300 K": 65, "600 K": null, "900 K": null}}, "undoped_conductivity_over_relaxation_time_1e18_per_ohm_m_s": {"300 K": 1.9e-05, "600 K": 0.018, "900 K": 0.21}, "undoped_conductivity_over_relaxation_time_by_axis_1e18_per_ohm_m_s": {"a": {"300 K": 2.8e-05, "600 K": 0.026, "900 K": 0.31}, "c": {"300 K": 2.6e-06, "600 K": 0.0018, "900 K": 0.02}}, "undoped_carriers_of_each_sign_per_cm3": {"300 K": 84000000000000.0, "600 K": 9.5e+16, "900 K": 1.4e+18}, "fermi_level_above_the_conduction_band_bottom_eV": {"300 K": [-0.09, -0.03, 0.05, 0.23], "600 K": [-0.24, -0.12, 0.01, 0.21], "900 K": [-0.37, -0.24, -0.06, 0.19]}, "conductivity_mass_in_electron_masses": {"300 K": [0.38, 0.38, 0.43, 0.63], "600 K": [0.48, 0.48, 0.51, 0.66], "900 K": [0.57, 0.57, 0.59, 0.71]}, "seebeck_mass_in_electron_masses": {"300 K": [1.1, 1.1, 1.1, 1.8], "600 K": [1.3, 1.3, 1.3, 1.7], "900 K": [1.4, 1.4, 1.5, 1.7]}, "highest_power_factor_over_relaxation_time_1e10_W_per_m_K2_s": {"300 K": 12, "600 K": 39, "900 K": 68}, "doping_at_that_power_factor_per_cm3": {"300 K": 9e+20, "600 K": 8e+20, "900 K": 9e+20}, "seebeck_coefficient_at_that_power_factor_microvolt_per_K": {"300 K": -56, "600 K": -107, "900 K": -138}, "with_a_coefficient_of_at_least_100_microvolt_per_K": {"highest_power_factor_over_relaxation_time_1e10_W_per_m_K2_s": {"300 K": 12}, "doping_at_that_power_factor_per_cm3": {"300 K": 8e+19}, "seebeck_coefficient_at_that_power_factor_microvolt_per_K": {"300 K": -153}}, "gap_of_these_bands_eV": 0.6}, "ground_state": {"method": "r²SCAN+rVV10", "program": "dft", "energy_above_hull_meV_per_atom": 11, "magnetic_order": "none"}, "notes_on_the_results": {"notes": ["The bands are r²SCAN's, corrected by a fit to HSE06's own levels at 34 k-points. Near the edges the fit misses a point that is left out of it by about 4 meV, on average.", "The bands have a gap of 0.60 eV, against a gap of 0.35 eV in r²SCAN with spin–orbit coupling. HSE06 was made self-consistent on a thin k-mesh, which can widen a narrow gap by about 0.05 eV.", "The sums count the calculated bands' states within 1.2 eV of the band edges, with BoltzTraP2's limit on the Fermi function's argument (fd._FD_XMAX) set to 60. For the second set, our script finds the mean squared velocity at each energy in bins of 0.005 meV, on up to eight randomly shifted k-meshes.", "BoltzTraP2 interpolated the bands from 234 k-points that symmetry leaves distinct, and misses further points near the edges by about 2 meV. The crystal's lattice planes lie up to 16.6 Å apart, so each k-point near a band edge was put on a line of 12 across the zone, at right angles to those planes. As a check, the sums were repeated with lines of half as many, and with a Fourier series that is smoother from one line to the next, each time with other random shifts. That changes the given tables of Seebeck coefficients and conductivities by 5% or less, with a coefficient's size taken as at least 86 μV/K and at most 500. Any that it changes by over 5%, or doesn't give, is null, as is an axis's coefficient wherever its conductivity is. So is any mass or power factor that rests on one, or itself changes by over 10%, or whose best doping isn't settled.", "The undoped crystal's own electrons and holes change the coefficient by 10 μV/K or more up to 10¹⁸ per cm³ at 600 K and up to 10¹⁹ at 900 K, and the second set's often at heavier doping and lower temperature too. Those values hang on the gap, and on giving electrons and holes the same relaxation time.", "The undoped values hang on the gap, and the coefficient above all on the assumption that electrons and holes have the same relaxation time. At 300 and 600 K they hold only for a perfect crystal, since a real one's defects can outnumber so few carriers.", "The highest power factor is sought among the dopings of 10¹⁷ to 10²¹ per cm³ that give the coefficient the carriers' own sign, and leave the Fermi level within 0.5 eV of the gap. At 300 K its coefficient is under 100 μV/K in size, so the carriers' own conduction of heat would leave a poor thermoelectric.", "The remaining notes are on the crystal's structure and ground state.", "In r²SCAN+rVV10, a gap as narrow as this crystal's is often half the real one, or less."]}, "run_times": {"this_property": ["r²SCAN single point, 2 runs (11 atoms): 10 s (36 k-points) and 19 s (192 k-points) on 4 vCPUs (AMD EPYC).", "r²SCAN single point with band energies (11 atoms, 98 k-points, bands at 69 k-points): 11 s on 16 vCPUs (AMD EPYC).", "r²SCAN single point with band energies (11 atoms, 98 k-points, bands at 12 k-points): 17 s on 4 vCPUs (AMD EPYC).", "r²SCAN+SOC single point with band energies, 4 runs (11 atoms, 98 k-points): from 9 s (bands at 4 k-points) to 54 s (bands at 80 k-points) on 16 vCPUs, summing to 1.9 min.", "Gaussian-process model of a hybrid's correction to the bands, 3 runs: 1 s each on 4 vCPUs (AMD EPYC), summing to 3 s.", "HSE06+SOC single point with band energies, 3 runs (11 atoms, 16 k-points, light settings): from 2.2 min (bands at 9 k-points) to 4.2 min (bands at 12 k-points) on 16 vCPUs, summing to 9.1 min.", "r²SCAN+SOC single point with band energies, 2 runs (11 atoms, 98 k-points): 46 s (bands at 60 k-points) and 92 s (bands at 59 k-points) on 16 vCPUs (Intel Xeon).", "BoltzTraP2, band interpolation and Boltzmann transport, 3 runs (11 atoms, 10 bands): from 10 s (234 irreducible k-points) to 13 s (168 irreducible k-points) on 4 vCPUs (AMD EPYC), summing to 34 s.", "Together these used 3.7 vCPU-hours."]}}